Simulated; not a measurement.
{"formula": "AlN", "crystal": "AlN", "space_group": "P6_3mc", "property": "how much a point defect lowers the lattice thermal conductivity", "of": {"defect": "Cl on N's site", "site": "2b (0.3333, 0.6667, 0.3833)", "charge": 0, "unpaired_electrons": 0, "guest's_distance_from_that_site_in_r²SCAN_Å": 0.71, "masses_amu": {"Cl": 35.4, "N": 14.0}, "1e20_per_cm3_as_percent_of_the_atoms": 0.1}, "series": ["Defects on N's site in AlN, at a charge of 0, as scatterers of heat", "Cl on N's site in AlN, at each charge, as a scatterer of heat", "Cl on N's site in different crystals, at a charge of 0, as a scatterer of heat"], "method": {"programs": "VASP 6.6.1 for the forces, phono3py 4.13 for three-phonon scattering and the Boltzmann equation, FourPhonon 1.3 for four-phonon scattering, and our own scripts for the sum over the three lowest branches, isotope scattering (by Tamura's formula), relaxations, force constants and T-matrix", "steps": ["The defect's spin and starting structure were taken from a separate search of ours in VASP, among several structures.", "It was relaxed in r²SCAN in supercells of 72 and 192 sites, and from r²SCAN's structure in HSE06 and in PBEsol in 72, each at that method's own lattice constants. Since one k-point can distort a defect in the small supercell, r²SCAN relaxed it there with 3 symmetric ones, and the force that one alone then leaves was taken out of the other two methods' relaxations. Its distances and stretching constants are given for the large supercell in r²SCAN, and for the small one in the other two.", "In each of those, force constants were calculated for the guest and its first neighbours, and for any far-moved or spin-bearing atoms and their neighbours, by moves of ±0.02 Å, with symmetry used for equivalent atoms. In r²SCAN's small supercell that was done for the nearest 19 atoms, out to about the second neighbours, and every method takes the outer ones' part from there. HSE06 and PBEsol take the change from the small supercell to the large one from r²SCAN. Further out, to about 9 Å, the change in the force constants comes from the defect's strain and the pure crystal's third-order constants.", "Each phonon's rate of scattering is the T-matrix's, which holds to all orders for one defect in an endless crystal (after Mingo and others, 2010). It's averaged over the defect's orientations, multiplied by the concentration, and added to the phonon's other rates. A rate that is given for a frequency is a weighted mean over the phonons within about 12% of it, each scaled to it as the fourth power (or within about 20% and as the square, for the pure crystal's). So near a sharp resonance it can be far from the rate at that very frequency. Mass and bonds interfere, so their separate parts don't add up to the whole. A resonance here is a frequency at which one scattering channel's phase shift rises through an odd multiple of π/2, where that channel scatters as strongly as it can. It may be sharp or very broad, and is counted only if the shift goes on by at least 0.1π before it falls back. The shifts are found with the crystal's spectrum smoothed over about 0.2% of its highest frequency, so a resonance that needs a sharper feature of that spectrum, such as a flat band's edge, isn't counted. In 200 tests on coarser grids of frequencies and wavevectors, 96% gave the same result within 3%. In the others the lowest resonance moved by up to 60%, or was found on only one grid.", "The pure crystal was relaxed in each method, at 0 K and with no thermal expansion. HSE06's was relaxed in r²SCAN with the hybrid's change in the forces and stress added, as found in a supercell of 72 atoms.", "Its harmonic force constants come from moving each atom by ±0.02 Å, in r²SCAN in a supercell of 192 atoms. HSE06's and PBEsol's are those, plus the method's own difference from r²SCAN in 72 atoms. Each supercell has one k-point, away from Γ, and a cutoff of 420 eV. The dipoles' long-range part has VASP's Born charges in PBEsol, and the electronic permittivity in r²SCAN from our DFT code. It's multiplied by 1.01 in HSE06 and 0.92 in PBEsol, as fitted to their distant force constants.", "Its third- and fourth-order constants were fitted to the forces in small, randomly shaken supercells, in r²SCAN and in PBEsol. HSE06 has no fit of its own. It takes r²SCAN's, with the third order multiplied by 0.99, the ratio of the two methods' cubic forces in one shaken supercell.", "The conductivity is the lattice's alone, with three-phonon, four-phonon and natural isotope scattering, and is a mean over directions unless one is named. Relaxation times were summed over a mesh of 10,625 wavevectors, except in the three lowest branches, which our own script summed over 6,000 distinct ones that crowd towards Γ. There the three- and four-phonon rates are interpolated, with the three-phonon ones near Γ calculated on meshes two and four times as fine. For longer waves than were calculated, both are taken to fall as the square of the frequency. What the full solution of the Boltzmann equation adds to the relaxation times' result was taken from a mesh of 2,025 wavevectors, and the tunnelling between branches was added."], "known_error": "This method missed our pass mark against measurements at 300 K. For 11 impurities that give few free carriers, r²SCAN's added thermal resistivity is typically off by a factor of 1.6, either way, where the mark was 1.5. The worst three are off by 2.5 to 3, and the conductivity itself typically by 22%. Of 21 pairs of their samples that differ clearly, 15 are in the right order. A twelfth impurity gave no result. The change in the force constants is cut off beyond the nearest atoms, in every method alike. Against r²SCAN's own forces for a frozen sound wave, on ten dopants, that put the bonds' part of the scattering off by about 10% in the middle of the acoustic band, and by a typical factor of 1.5 (2.7 at worst) at the lowest frequencies tested, either way. Against published calculations of 12 defects, r²SCAN's added resistivity is within 40% for nine. For three shallow dopants it's about two to four times smaller than theirs, which we haven't explained."}, "results": {"r²SCAN": {"mean_conductivity_at_300_K_W_per_m_K": {"pure": 339, "1e17 per cm³": 336, "1e18 per cm³": 316, "1e19 per cm³": 231, "1e20 per cm³": 92.5, "1e21 per cm³": 25.2}, "defects_per_cm3_that_lower_it_by": {"a tenth": 1.6e+18, "half": 2.7e+19}, "with_1e20_defects_per_cm3": {"fall_at_300_K_percent": 73, "added_thermal_resistivity_at_300_K_m_K_per_kW": 7.9, "conductivity_at_300_K_with_part_of_the_scattering_W_per_m_K": {"the change of mass alone": 265, "the change of the bonds alone": 97.6}, "other_conductivities_W_per_m_K": {"across c, at 300 K": {"pure": 347, "with_defects": 88.2}, "along c, at 300 K": {"pure": 324, "with_defects": 101}, "at 200 K": {"pure": 724, "with_defects": 118}, "at 400 K": {"pure": 219, "with_defects": 78.0}, "at 600 K": {"pure": 129, "with_defects": 60.3}, "with boundaries that limit free paths to 20 nm, at 300 K": {"pure": 36.8, "with_defects": 24.5}, "with boundaries that limit free paths to 100 nm, at 300 K": {"pure": 103, "with_defects": 44.2}, "with boundaries that limit free paths to 1000 nm, at 300 K": {"pure": 227, "with_defects": 62.3}}, "below_which_half_of_the_heat_is_carried_by_relaxation_times_at_300_K": {"frequency_THz": {"pure": 5.4}, "free_path_nm": {"pure": 280}}, "mean_scattering_rates_of_phonons_at_300_K_per_ns": {"2 THz": {"by_the_defects": 9.3, "by_their_mass_alone": 0.074, "by_their_bonds_alone": 7.8, "in_the_pure_crystal": 3.2}, "3 THz": {"by_the_defects": 280, "by_their_mass_alone": 0.41, "by_their_bonds_alone": 150, "in_the_pure_crystal": 7.0}, "4 THz": {"by_the_defects": 230, "by_their_mass_alone": 1.5, "by_their_bonds_alone": 360, "in_the_pure_crystal": 13}, "6 THz": {"by_the_defects": 160, "by_their_mass_alone": 13, "by_their_bonds_alone": 100, "in_the_pure_crystal": 32}, "8 THz": {"by_the_defects": 160, "by_their_mass_alone": 30, "by_their_bonds_alone": 160, "in_the_pure_crystal": 63}, "12 THz": {"by_the_defects": 180, "by_their_mass_alone": 20, "by_their_bonds_alone": 200, "in_the_pure_crystal": 150}}}, "lowest_resonance": {"frequency_THz": 3.4}, "the_guest's_neighbours": [{"to": "1 Al", "distance_Å": 2.12, "stretching_constant_eV_per_Å2": 10.7}, {"to": "3 Al", "distance_Å": 2.35, "stretching_constant_eV_per_Å2": 3.7}], "N's_neighbours_in_the_pure_crystal": [{"to": "3 Al", "distance_Å": 1.89, "stretching_constant_eV_per_Å2": 9.0}, {"to": "1 Al", "distance_Å": 1.9, "stretching_constant_eV_per_Å2": 8.2}], "principal_stiffnesses_against_moving_that_atom_alone_eV_per_Å2": {"Cl": [7.7, 7.7, 25.1], "N in the pure crystal": [21.3, 22.4, 22.4]}}, "HSE06": {"mean_conductivity_at_300_K_W_per_m_K": {"pure": 334, "1e17 per cm³": 331, "1e18 per cm³": 309, "1e19 per cm³": 224, "1e20 per cm³": 87.1, "1e21 per cm³": 22.4}, "defects_per_cm3_that_lower_it_by": {"a tenth": 1.4e+18, "half": 2.5e+19}, "with_1e20_defects_per_cm3": {"fall_at_300_K_percent": 74, "added_thermal_resistivity_at_300_K_m_K_per_kW": 8.5, "conductivity_at_300_K_with_part_of_the_scattering_W_per_m_K": {"the change of mass alone": 263, "the change of the bonds alone": 91.5}, "other_conductivities_W_per_m_K": {"across c, at 300 K": {"pure": 342, "with_defects": 82.8}, "along c, at 300 K": {"pure": 320, "with_defects": 95.6}, "at 200 K": {"pure": 712, "with_defects": 108}, "at 400 K": {"pure": 216, "with_defects": 74.5}, "at 600 K": {"pure": 127, "with_defects": 58.2}, "with boundaries that limit free paths to 20 nm, at 300 K": {"pure": 36.8, "with_defects": 24.5}, "with boundaries that limit free paths to 100 nm, at 300 K": {"pure": 102, "with_defects": 43.9}, "with boundaries that limit free paths to 1000 nm, at 300 K": {"pure": 224, "with_defects": 60.7}}, "below_which_half_of_the_heat_is_carried_by_relaxation_times_at_300_K": {"frequency_THz": {"pure": 5.3}, "free_path_nm": {"pure": 280}}, "mean_scattering_rates_of_phonons_at_300_K_per_ns": {"2 THz": {"by_the_defects": 18, "by_their_mass_alone": 0.076, "by_their_bonds_alone": 15, "in_the_pure_crystal": 3.3}, "3 THz": {"by_the_defects": 600, "by_their_mass_alone": 0.42, "by_their_bonds_alone": 380, "in_the_pure_crystal": 7.1}, "4 THz": {"by_the_defects": 140, "by_their_mass_alone": 1.5, "by_their_bonds_alone": 240, "in_the_pure_crystal": 14}, "6 THz": {"by_the_defects": 160, "by_their_mass_alone": 13, "by_their_bonds_alone": 100, "in_the_pure_crystal": 32}, "8 THz": {"by_the_defects": 160, "by_their_mass_alone": 28, "by_their_bonds_alone": 160, "in_the_pure_crystal": 65}, "12 THz": {"by_the_defects": 190, "by_their_mass_alone": 19, "by_their_bonds_alone": 200, "in_the_pure_crystal": 150}}}, "lowest_resonance": {"frequency_THz": 3.1}, "the_guest's_neighbours": [{"to": "1 Al", "distance_Å": 2.14, "stretching_constant_eV_per_Å2": 9.8}, {"to": "3 Al", "distance_Å": 2.35, "stretching_constant_eV_per_Å2": 3.5}], "N's_neighbours_in_the_pure_crystal": [{"to": "3 Al", "distance_Å": 1.89, "stretching_constant_eV_per_Å2": 8.8}, {"to": "1 Al", "distance_Å": 1.9, "stretching_constant_eV_per_Å2": 7.9}], "principal_stiffnesses_against_moving_that_atom_alone_eV_per_Å2": {"Cl": [7.4, 7.4, 25.1], "N in the pure crystal": [21.2, 22.4, 22.4]}}, "PBEsol": {"mean_conductivity_at_300_K_W_per_m_K": {"pure": 308, "1e17 per cm³": 305, "1e18 per cm³": 287, "1e19 per cm³": 208, "1e20 per cm³": 80.8, "1e21 per cm³": 21.7}, "defects_per_cm3_that_lower_it_by": {"a tenth": 1.6e+18, "half": 2.6e+19}, "with_1e20_defects_per_cm3": {"fall_at_300_K_percent": 74, "added_thermal_resistivity_at_300_K_m_K_per_kW": 9.1, "conductivity_at_300_K_with_part_of_the_scattering_W_per_m_K": {"the change of mass alone": 242, "the change of the bonds alone": 85.4}, "other_conductivities_W_per_m_K": {"across c, at 300 K": {"pure": 314, "with_defects": 76.7}, "along c, at 300 K": {"pure": 297, "with_defects": 88.9}, "at 200 K": {"pure": 644, "with_defects": 101}, "at 400 K": {"pure": 201, "with_defects": 68.8}, "at 600 K": {"pure": 118, "with_defects": 53.7}, "with boundaries that limit free paths to 20 nm, at 300 K": {"pure": 35.5, "with_defects": 23.0}, "with boundaries that limit free paths to 100 nm, at 300 K": {"pure": 97.6, "with_defects": 40.4}, "with boundaries that limit free paths to 1000 nm, at 300 K": {"pure": 211, "with_defects": 55.8}}, "below_which_half_of_the_heat_is_carried_by_relaxation_times_at_300_K": {"frequency_THz": {"pure": 5.2}, "free_path_nm": {"pure": 260}}, "mean_scattering_rates_of_phonons_at_300_K_per_ns": {"2 THz": {"by_the_defects": 15, "by_their_mass_alone": 0.088, "by_their_bonds_alone": 12, "in_the_pure_crystal": 3.7}, "3 THz": {"by_the_defects": 470, "by_their_mass_alone": 0.49, "by_their_bonds_alone": 290, "in_the_pure_crystal": 7.8}, "4 THz": {"by_the_defects": 150, "by_their_mass_alone": 1.8, "by_their_bonds_alone": 230, "in_the_pure_crystal": 15}, "6 THz": {"by_the_defects": 190, "by_their_mass_alone": 18, "by_their_bonds_alone": 120, "in_the_pure_crystal": 36}, "8 THz": {"by_the_defects": 170, "by_their_mass_alone": 24, "by_their_bonds_alone": 170, "in_the_pure_crystal": 70}, "12 THz": {"by_the_defects": 200, "by_their_mass_alone": 21, "by_their_bonds_alone": 220, "in_the_pure_crystal": 180}}}, "lowest_resonance": {"frequency_THz": 3.1}, "the_guest's_neighbours": [{"to": "1 Al", "distance_Å": 2.15, "stretching_constant_eV_per_Å2": 9.4}, {"to": "3 Al", "distance_Å": 2.36, "stretching_constant_eV_per_Å2": 3.6}], "N's_neighbours_in_the_pure_crystal": [{"to": "3 Al", "distance_Å": 1.89, "stretching_constant_eV_per_Å2": 8.8}, {"to": "1 Al", "distance_Å": 1.9, "stretching_constant_eV_per_Å2": 7.9}], "principal_stiffnesses_against_moving_that_atom_alone_eV_per_Å2": {"Cl": [6.9, 6.9, 23.5], "N in the pure crystal": [19.9, 21.1, 21.1]}}}, "agreement": "At 300 K, 1e20 of these defects per cm³ lower the mean conductivity by 73% in r²SCAN, 74% in HSE06 and 74% in PBEsol. So the methods agree closely on the added resistivity, whose largest value is 1.16 times the smallest. Beside that of the N that it replaces, the guest's mean stiffness is 39% lower in r²SCAN, 39% lower in HSE06 and 40% lower in PBEsol. In every method the change of the bonds alone scatters more than that of mass. The lowest resonance is at 3.4 THz in r²SCAN, 3.1 THz in HSE06 and 3.1 THz in PBEsol.", "structure": {"host": {"cell_in_Å": {"r²SCAN": {"a": 3.105, "c": 4.976}, "HSE06": {"a": 3.104, "c": 4.975}, "PBEsol": {"a": 3.113, "c": 4.982}}, "sites_in_r²SCAN": [["Al", "2b", 0.3333, 0.6667, 0.0017], ["N", "2b", 0.3333, 0.6667, 0.3833]], "starting_structure": "a measured one from the Crystallography Open Database"}, "the_guest's_place_in_r²SCAN_as_fractions_of_the_cell": [0.334, 0.667, 0.24], "nearby_atoms_in_r²SCAN_in_Å_from_the_guest_with_x_along_a_and_y_in_the_plane_of_a_and_b": [["Cl", 0.0, 0.0, 0.0], ["Al", 0.0, 0.0, -2.12], ["Al", 1.57, -0.91, 1.5], ["Al", 0.0, 1.81, 1.49], ["Al", -1.57, -0.91, 1.5], ["N", 1.63, -0.94, -1.98], ["N", 0.0, 1.88, -1.98], ["N", -1.63, -0.94, -1.98], ["N", -1.52, 2.66, 0.72], ["N", 1.55, -2.65, 0.72], ["N", 3.07, -0.02, 0.72], ["N", 1.52, 2.66, 0.72], ["N", -3.07, -0.02, 0.72], ["N", -1.55, -2.65, 0.72], ["Al", -1.53, 2.68, -1.21], ["Al", 1.55, -2.66, -1.21], ["Al", 3.08, -0.02, -1.21], ["Al", 1.53, 2.68, -1.21], ["Al", -3.08, -0.02, -1.2], ["Al", -1.55, -2.66, -1.2]]}, "notes": {"on all the methods": ["These values are for this defect alone, spread at random, with no clusters or precipitates. The higher concentrations may be far more than the crystal can dissolve.", "In r²SCAN the guest has moved 0.7 Å off the site of the N that it replaces, so it isn't a plain substitution.", "Spin–orbit coupling is left out.", "In r²SCAN, the added resistivity at 1e20 per cm³ changes by 2.2% without the finest mesh of wavevectors, by relaxation times, and by 18% if the second neighbours' own force constants come from the strain alone. So the change in the bonds reaches far, and some of it probably lies beyond the atoms that were moved.", "The pure crystal's own force constants and scattering rates were calculated once beforehand, in 203 core-hours, which the runs below leave out."]}, "run_times": ["r²SCAN relaxation in VASP, 2 runs (72 to 192 atoms): 689 to 1,476 s each on 32 vCPUs (AMD EPYC, Intel Xeon).", "r²SCAN relaxation in VASP (72 atoms): 57 s on 16 vCPUs (AMD EPYC).", "r²SCAN force constants in VASP (72 atoms): 1,597 s on 16 vCPUs (AMD EPYC).", "the change in the force constants, and the supercell's stability, 4 runs: 1 to 2 s each on 4 vCPUs (AMD EPYC, Intel Xeon).", "r²SCAN force constants in VASP, 3 runs (192 atoms): 1,082 to 1,803 s each on 32 vCPUs (AMD EPYC, Intel Xeon).", "the T-matrix, and the Boltzmann equation in phono3py, 3 runs: 252 to 292 s each on 16 vCPUs (AMD EPYC, Intel Xeon).", "the scattering's phase shifts, for any resonances, 3 runs: 68 to 81 s each on 16 vCPUs (AMD EPYC).", "HSE06 relaxation in VASP (72 atoms): 547 s on 16 vCPUs (AMD EPYC).", "HSE06 force constants in VASP (72 atoms): 1,609 s on 16 vCPUs (Intel Xeon).", "PBEsol relaxation in VASP (72 atoms): 186 s on 16 vCPUs (AMD EPYC).", "PBEsol force constants in VASP (72 atoms): 313 s on 16 vCPUs (Intel Xeon)."]}